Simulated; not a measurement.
{"subject": "Diffusion of one Bi adatom at a close-packed step of Nb(110)", "series": ["Adatoms at a close-packed step of Nb(110), in which the adatom changes", "Bi adatoms at a close-packed step of metals' bcc (110) faces, in which the substrate's metal changes"], "substrate": "The cell has Nb₈₀ and one adatom, in 11.33 × 12.24 Å at 90°, and is 25.0 Å high. It was cut from the bcc crystal (a = 3.271 Å in PBEsol), with close-packed rows along x, and its lowest 40 atoms are held. The slab is the vicinal (5 4 1) face, whose straight steps have no kinks and lie only four or five rows apart. The clean slab was relaxed in each semilocal method, also from one random shake, which found nothing lower by over 0.02 eV. No other reconstruction was tried, whatever the real face does.", "method": {"PBEsol": "Plane-wave PAW in the DFT code, with a cutoff of 420 eV (the middle of a smooth one), 3 × 3 k-points centred on Γ, Gaussian smearing of 0.15 eV extrapolated to zero, and a dipole correction. Sites and saddles were run without spin, unless a test of each found a lower magnetic state. Each site and saddle is converged to 0.03 eV/Å on DFT's own forces, and each saddle's DFT curvature along its path is negative or nearly zero, unless a doubt says otherwise. Forces had an SCF tolerance of 1e-6 eV an atom, which is looser than the default. Each energy had the default, and the program's search for lower electronic states. In a magnetic slab that search keeps the order of the slab's moments.", "r²SCAN+rVV10": "Converged in the same way at its own lattice constant (+0.7%), with a cutoff of 450 eV. Its points began at PBEsol's, and it had no search of its own for other sites or paths.", "RPBE": "Converged in the same way at its own lattice constant (+1.8%), with a cutoff of 420 eV. Its points began at PBEsol's, and it had no search of its own for other sites or paths.", "search": "The learned potential PET-MAD-S v1.6.0, corrected to this case's 40 PBEsol points, proposed the structures. From 26 unlike places it found 4 sites and traced 3 paths between sites, and 2 exchanges with one surface atom, of which DFT followed the lowest if it came within about 0.6 eV of the hops. Every energy here is DFT's, but which sites a saddle joins, and the stability of each point in other directions, rest on that corrected potential.", "left_out": "The energies have no zero-point or thermal part, and no spin–orbit coupling. The cell is neutral, and the surface has no defects but those named."}, "known_errors": ["Against 5 measured barriers along steps, r²SCAN+rVV10's median error is 35% (0.27 eV), and against 10 measured Ehrlich–Schwoebel barriers it is 0.15 eV (120% of their mean size), with 0.68 eV the worst. PBEsol's are 39% and 136%, and RPBE's 30% and 98%. Always guessing the median measured value would err by 18% and 0.05 eV (44%), so both miss our marks. It was noticed afterwards that one measured descent probably counts from a trap at the step's brink. Counted so, r²SCAN+rVV10's median error falls to 0.10 eV (85%), which still misses. Real steps have kinks, at which descent can be easier. On flat faces, mostly of metals, r²SCAN+rVV10's barriers have a median error of 26% against 87 measurements, which misses our mark of 20%.", "Against 26 measured adsorption energies of metal atoms, nearly all on metals, r²SCAN+rVV10's median error is 26% (0.53 eV; always guessing the measured median gives 15%), and it binds too strongly in 21. That misses our mark of 10%.", "A harder search from other starts, begun on another potential, was made for 7 random cases of this sort (1 slower one had not ended, and may do worse). It changed none of 27 barriers by over 0.03 eV, and 1 more had a value in only one of the searches. Rearranged structures are only met by chance, and it met one over 0.1 eV below the usual search's lowest in none of those cases.", "In 4 random cases at steps, one more layer with a finer k-mesh and more vacuum changed barriers by a mean of 0.02 eV (4% of their mean size) and at most 0.05 eV, and adsorption energies by a mean of 0.01 eV (1% or less of their mean size) and at most 0.01 eV. It changed one case's Ehrlich–Schwoebel barriers by more, from +0.09 to -0.06 eV by a hop, and from -0.07 to -0.16 by exchange. Wider terraces weren't tried. "], "meanings": "An adsorption energy is from the clean slab and the free atom, and is negative where the atom binds. The terrace's hop runs along the step, between the first and second rows behind the edge's own. A barrier for descending counts from the lowest site at the brink, or from the terrace's if the brink has none. An Ehrlich–Schwoebel barrier is the descent's saddle less that of the terrace's hop. In an exchange the adatom takes the place of an atom of the edge, and pushes it out to the step's foot. Exchange on the terrace and along the foot isn't covered, though on some (100) faces it is the terrace's easier move.", "doubts": ["Some of these results are doubtful; see the notes after them."], "energies_eV": {"barrier for hopping on the terrace": {"PBEsol": 0.283, "r²SCAN+rVV10": 0.254, "RPBE": 0.233}, "barrier for hopping along the step's foot": {"PBEsol": 0.472, "r²SCAN+rVV10": 0.493, "RPBE": 0.428}, "barrier for descending by a hop": {"PBEsol": 0.976, "r²SCAN+rVV10": 0.967, "RPBE": 0.85}, "Ehrlich–Schwoebel barrier, by a hop": {"PBEsol": 0.736, "r²SCAN+rVV10": 0.769, "RPBE": 0.647}, "barrier for descending by exchange": {"PBEsol": 0.826, "r²SCAN+rVV10": 0.691, "RPBE": 0.818}, "Ehrlich–Schwoebel barrier, by exchange": {"PBEsol": 0.585, "r²SCAN+rVV10": 0.492, "RPBE": 0.614}, "energy at the step's foot, from the terrace": {"PBEsol": -0.864, "r²SCAN+rVV10": -0.868, "RPBE": -0.701}, "adsorption energy at the step's foot": {"PBEsol": -5.132, "r²SCAN+rVV10": -4.938, "RPBE": -4.163}}, "agreement_between_methods": ["The barrier for hopping along the step's foot spans 0.065 eV among these 3 methods, or 14% of their mean size.", "The adsorption energy at the step's foot spans 0.969 eV among these 3 methods, or 20% of their mean size.", "Of descent by a hop and descent by exchange, descent by exchange is lower in PBEsol, r²SCAN+rVV10 and RPBE.", "They agree on the sign of each energy that more than one of them gives."], "rates_per_second": {"about": "At 25, 100, 250 and 400 °C, for crossing one copy of that saddle from the site that its barrier counts from, by transition-state theory with no tunnelling or recrossing. Every method takes PBEsol's prefactors, which treat the adatom alone, on a held slab, as a quantum harmonic oscillator. The prefactors haven't been checked against measurements, and an error of 0.1 eV in a barrier changes a rate 49-fold at 25 °C and 5.6-fold at 400 °C.", "hopping on the terrace": {"prefactor": "1.2e12, 1.2e12, 1.2e12, 1.2e12 (from vibrations of 1.1, 2.0 and 3.2 THz at the site, and 1.9 and 3.3 THz across the saddle)", "PBEsol": "1.9e7, 1.7e8, 2.2e9, 8.8e9", "r²SCAN+rVV10": "5.9e7, 4.3e8, 4.1e9, 1.4e10", "RPBE": "1.3e8, 8.2e8, 6.6e9, 2.1e10", "fastest_over_slowest": "7, 4.7, 3, 2.4"}, "hopping along the step's foot": {"prefactor": "1.5e12, 1.5e12, 1.5e12, 1.5e12 (from vibrations of 1.4, 2.4 and 2.9 THz at the site, and 2.2 and 3.0 THz across the saddle)", "PBEsol": "1.6e4, 6.4e5, 4.3e7, 4.4e8", "r²SCAN+rVV10": "7.0e3, 3.3e5, 2.7e7, 3.1e8", "RPBE": "8.8e4, 2.5e6, 1.1e8, 9.4e8", "fastest_over_slowest": "13, 7.5, 4.2, 3.1"}, "descending by a hop": {"prefactor": "1.4e12, 1.4e12, 1.4e12, 1.4e12 (from vibrations of 1.2, 2.0 and 3.3 THz at the site, and 1.7 and 3.3 THz across the saddle)", "PBEsol": "4.5e-5, 9.2e-2, 5.6e2, 6.9e4", "r²SCAN+rVV10": "6.3e-5, 1.2e-1, 6.8e2, 8.1e4", "RPBE": "6.0e-3, 4.6e0, 9.1e3, 6.1e5", "fastest_over_slowest": "1.3e2, 50, 16, 8.8"}, "descending by exchange": {"prefactor": "1.2e12, 1.2e12, 1.2e12, 1.2e12 (assumed to be that for hopping on the terrace, so these rates may be tenfold off or more)", "PBEsol": "1.3e-2, 8.0e0, 1.3e4, 7.5e5", "r²SCAN+rVV10": "2.4e0, 5.4e2, 2.5e5, 7.7e6", "RPBE": "1.7e-2, 1.0e1, 1.5e4, 8.6e5", "fastest_over_slowest": "1.9e2, 67, 20, 10"}}, "sites_and_saddles_in_PBEsol": {"terrace site": {"nearest_neighbours_A": "2 Nb at 2.85, 1 Nb at 3.18, 1 Nb at 3.20", "distance_beyond_the_edge's_row_A": -3.85, "height_over_the_edge's_row_A": 2.37, "most_displaced_atom_of_the_slab": "Nb, by 0.09 Å", "adatom's_Bader_charge_e": -0.49, "adatom's_Hirshfeld_moment_muB": 0.0, "change_in_the_work_function_eV": 0.05, "atoms_around_the_adatom_A": "Bi 0.00 0.00 0.00; Nb 1.03 0.95 -2.48; Nb -0.98 -1.81 -1.97; Nb -1.85 0.90 -2.43; Nb 1.87 -1.72 -1.94; Nb 0.00 -0.83 -4.40; Nb 0.07 3.47 -2.89"}, "saddle on the terrace": {"energy_over_the_terrace_site_eV": 0.283, "nearest_neighbours_A": "1 Nb at 2.83, 1 Nb at 2.84", "distance_beyond_the_edge's_row_A": -3.82, "height_over_the_edge's_row_A": 2.41, "most_displaced_atom_of_the_slab": "Nb, by 0.21 Å", "adatom's_Bader_charge_e": -0.47, "adatom's_Hirshfeld_moment_muB": 0.0, "change_in_the_work_function_eV": 0.03, "adatom's_rough_share_of_the_motion_along_the_path": 0.97, "atoms_around_the_adatom_A": "Bi 0.00 0.00 0.00; Nb -0.47 1.06 -2.58; Nb 0.54 -1.87 -2.06; Nb -2.26 -1.69 -1.97; Nb 2.35 0.88 -2.44; Nb -3.26 0.93 -2.52; Nb 3.32 -1.76 -2.01"}, "site at the brink": {"energy_over_the_terrace_site_eV": 0.042, "nearest_neighbours_A": "1 Nb at 2.84, 1 Nb at 2.85, 1 Nb at 3.14, 1 Nb at 3.16", "distance_beyond_the_edge's_row_A": -1.13, "height_over_the_edge's_row_A": 2.32, "most_displaced_atom_of_the_slab": "Nb, by 0.22 Å", "adatom's_Bader_charge_e": -0.5, "adatom's_Hirshfeld_moment_muB": 0.0, "change_in_the_work_function_eV": 0.11, "atoms_around_the_adatom_A": "Bi 0.00 0.00 0.00; Nb -0.90 -1.75 -2.05; Nb 1.08 1.02 -2.44; Nb -1.81 0.93 -2.39; Nb 1.98 -1.45 -1.99; Nb 0.09 -0.81 -4.38; Nb -3.67 -1.54 -2.06"}, "saddle of the descent by a hop": {"energy_over_the_terrace_site_eV": 1.019, "nearest_neighbours_A": "1 Nb at 2.80, 1 Nb at 2.81", "distance_beyond_the_edge's_row_A": 1.14, "height_over_the_edge's_row_A": 2.07, "most_displaced_atom_of_the_slab": "Nb, by 0.13 Å", "adatom's_Bader_charge_e": -0.39, "adatom's_Hirshfeld_moment_muB": 0.0, "change_in_the_work_function_eV": 0.23, "adatom's_rough_share_of_the_motion_along_the_path": 0.93, "atoms_around_the_adatom_A": "Bi 0.00 0.00 0.00; Nb 1.51 0.74 -2.23; Nb -1.49 0.74 -2.26; Nb 0.41 -1.17 -3.93; Nb 0.42 3.23 -2.60; Nb -2.45 -1.19 -4.02; Nb 4.28 0.70 -2.21; Nb -0.51 1.48 -4.61; Nb -2.47 3.28 -2.63"}, "saddle of the descent by exchange": {"energy_over_the_terrace_site_eV": 0.868, "nearest_neighbours_A": "1 Nb at 2.83, 1 Nb at 2.91, 1 Nb at 2.94, 1 Nb at 3.07", "distance_beyond_the_edge's_row_A": -0.68, "height_over_the_edge's_row_A": 1.61, "most_displaced_atom_of_the_slab": "Nb, by 1.48 Å, with its neighbours 1 Nb at 2.36, 1 Nb at 2.66 Å", "adatom's_Bader_charge_e": -0.64, "adatom's_Hirshfeld_moment_muB": 0.0, "change_in_the_work_function_eV": 0.0, "adatom's_rough_share_of_the_motion_along_the_path": 0.3, "atoms_around_the_adatom_A": "Bi 0.00 0.00 0.00; Nb -0.36 -2.45 -1.37; Nb 1.55 1.66 -1.83; Nb -1.48 1.71 -1.88; Nb 2.58 -0.93 -1.39; Nb -3.14 -0.91 -1.49; Nb 0.54 -0.27 -3.60"}, "site at the step's foot": {"energy_over_the_terrace_site_eV": -0.864, "nearest_neighbours_A": "1 Nb at 2.92, 1 Nb at 2.93, 1 Nb at 2.98, 1 Nb at 3.17, 1 Nb at 3.29, 1 Nb at 3.40", "distance_beyond_the_edge's_row_A": 2.78, "height_over_the_edge's_row_A": 0.27, "most_displaced_atom_of_the_slab": "Nb, by 0.15 Å", "adatom's_Bader_charge_e": -0.57, "adatom's_Hirshfeld_moment_muB": 0.0, "change_in_the_work_function_eV": 0.03, "atoms_around_the_adatom_A": "Bi 0.00 0.00 0.00; Nb 1.08 0.80 -2.59; Nb -0.83 -1.92 -2.06; Nb -0.92 2.74 -0.72; Nb -1.84 0.80 -2.46; Nb 1.95 2.53 -0.79; Nb 2.01 -1.84 -2.03"}, "saddle along the step's foot": {"energy_over_the_terrace_site_eV": -0.392, "nearest_neighbours_A": "1 Nb at 2.89, 1 Nb at 2.93, 1 Nb at 2.98, 1 Nb at 3.42", "distance_beyond_the_edge's_row_A": 2.87, "height_over_the_edge's_row_A": 0.35, "most_displaced_atom_of_the_slab": "Nb, by 0.12 Å", "adatom's_Bader_charge_e": -0.49, "adatom's_Hirshfeld_moment_muB": 0.0, "change_in_the_work_function_eV": 0.03, "adatom's_rough_share_of_the_motion_along_the_path": 0.94, "atoms_around_the_adatom_A": "Bi 0.00 0.00 0.00; Nb -0.27 0.91 -2.73; Nb 0.75 -1.84 -2.16; Nb 0.66 2.78 -0.85; Nb -2.04 -1.77 -2.11; Nb -2.09 2.69 -0.88; Nb 2.58 0.85 -2.57; Nb -3.08 0.86 -2.62"}}, "clean_surface": {"work_function_eV": {"PBEsol": 4.31, "r²SCAN+rVV10": 4.35, "RPBE": 4.05}, "largest_Hirshfeld_moment_of_an_atom_muB": {"PBEsol": 0.0, "r²SCAN+rVV10": 0.54, "RPBE": 0.13}}, "free_atom": {"moment_muB": {"PBEsol": 3.0, "r²SCAN+rVV10": 3.0, "RPBE": 3.0}}, "notes_on_the_results": {"doubts": ["For the terrace site and saddle on the terrace, the program warned in r²SCAN+rVV10 that it couldn't confirm the electronic state as the lowest.", "The clean slab is magnetic in r²SCAN+rVV10 (up to 0.54 μB on an atom) and RPBE (up to 0.13 μB on an atom), but not in PBEsol. That magnetism may be an error of the functional, which its values then carry."]}, "run_times": ["r²SCAN+rVV10 relaxation of a bulk metal in the DFT code (1 atoms): 10 s on 8 vCPUs (AMD EPYC).", "r²SCAN+rVV10 relaxation of a clean slab (80 atoms): 3,319 s on 16 vCPUs (AMD EPYC).", "PBEsol relaxation of a bulk metal in the DFT code (1 atoms): 8 s on 8 vCPUs (AMD EPYC).", "PBEsol relaxation of a clean slab, 2 runs (80 atoms): 284 to 636 s each on 16 vCPUs (AMD EPYC).", "search for sites and paths on the learned potential PET-MAD-S v1.6.0 (81 atoms): 170 s on 8 vCPUs (Intel Xeon).", "PBEsol single points that steer the search in the DFT code, 6 runs (81 atoms): 13 to 19 s each on one H100.", "search for sites and paths on the learned potential PET-MAD-S v1.6.0, corrected to the DFT points so far, 4 runs (81 atoms): 172 to 497 s each on 8 vCPUs (AMD EPYC, Intel Xeon).", "PBEsol points that settle a minimum, and its search for lower states, in the DFT code, 3 runs (81 atoms): 49 to 59 s each on one H100.", "PBEsol points that settle a saddle, and its search for lower states, in the DFT code, 4 runs (81 atoms): 40 to 64 s each on one H100.", "PBEsol single point of a clean slab, with the search for lower states, in the DFT code (80 atoms): 527 s on 16 vCPUs (AMD EPYC).", "PBEsol states of a free atom in the DFT code (1 atoms): 13 s on 8 vCPUs (AMD EPYC).", "PBEsol single points for the adatom's vibrations in the DFT code, 6 runs (81 atoms): 21 to 33 s each on one H100.", "r²SCAN+rVV10 single point of a clean slab, with the search for lower states, in the DFT code (80 atoms): 2,177 s on 16 vCPUs (AMD EPYC).", "r²SCAN+rVV10 states of a free atom in the DFT code (1 atoms): 44 s on 8 vCPUs (AMD EPYC).", "r²SCAN+rVV10 points that settle a minimum, and its search for lower states, in the DFT code, 3 runs (81 atoms): 94 to 156 s each on one H100.", "r²SCAN+rVV10 points that settle a saddle, and its search for lower states, in the DFT code, 4 runs (81 atoms): 85 to 160 s each on one H100.", "RPBE relaxation of a bulk metal in the DFT code (1 atoms): 8 s on 8 vCPUs (AMD EPYC).", "RPBE relaxation of a clean slab, 2 runs (80 atoms): 337 to 969 s each on 16 vCPUs (AMD EPYC).", "RPBE single point of a clean slab, with the search for lower states, in the DFT code (80 atoms): 1,396 s on 16 vCPUs (AMD EPYC).", "RPBE states of a free atom in the DFT code (1 atoms): 14 s on 8 vCPUs (AMD EPYC).", "RPBE points that settle a minimum, and its search for lower states, in the DFT code, 3 runs (81 atoms): 55 to 62 s each on one H100.", "RPBE points that settle a saddle, and its search for lower states, in the DFT code, 4 runs (81 atoms): 60 to 79 s each on one H100."]}